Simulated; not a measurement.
{"formula": "Ag2CoF6", "space_group": "P4_2/mnm", "property": "Bader charges", "method": {"name": "r²SCAN+U (U = 2.3 eV on Co), with Bader's analysis of the density", "program": "our DFT code", "known_error": "In our tests on over 100 crystals, our DFT code's and VASP's mean charges of an element differed by 0.01 e in the median, and by about 0.3 e at most, in perchlorates, where our DFT code's match a calculation with all the electrons."}, "notes": ["A Bader charge is not an oxidation state: in a salt it's usually smaller, and in an alloy it also counts how the atoms share the space.", "Our own script averages the atoms' charges, and gives any maximum of the density on a bond between two like atoms of a non-metal or metalloid to those atoms.", "Electrons between the atoms, as in an electride, count as an atom's unless the density has a maximum there.", "The remaining notes are on the crystal's structure and ground state.", "r²SCAN+U can choose the wrong magnetic order, or give one to a crystal that really has none."], "caution": "The crystal's structure or ground state is in some doubt; see the notes after the results.", "structure": {"cell": {"a": 4.931, "c": 10.278}, "sites": [["Ag", "4e", 0, 0, 0.3369], ["Co", "2a", 0, 0, 0], ["F", "4f", 0.2638, 0.2638, 0], ["F", "8j", 0.3114, 0.3114, 0.3574]], "relaxed_in": "r²SCAN+U (U = 2.3 eV on Co)", "starting_structure": "a guess, made by putting other elements into another crystal's structure, and relaxing or resizing it with learned potentials"}, "values": {"mean_charges_e": {"Ag": 1.09, "Co": 1.98, "F": -0.69}, "mean_basin_volumes_Å3": {"Ag": 17.1, "Co": 7.4, "F": 13.9}}, "ground_state": {"method": "r²SCAN+U", "program": "our DFT code", "energy_above_hull_meV_per_atom": 24, "magnetic_order": "ferrimagnetic", "kind_of_order_is_decided_in_this_method": false}, "notes_on_the_results": {"notes": ["The remaining notes are on the crystal's structure and ground state.", "Learned potentials relaxed some other structures of this formula and put them higher, and DFT didn't calculate them, so one may still be lower.", "The magnetic order is undecided, since the lowest states are too close to rank with confidence.", "The crystal comes out as a metal with its U, which suits insulators: a U favours moments, and an order of charges or orbitals that would open a gap can be missed."]}, "run_times": {"this_property": ["Our DFT code, r²SCAN+U single point with Bader charges (18 atoms, 384 k-points, spin-polarised): 35 s on 16 vCPUs (AMD EPYC)."]}}